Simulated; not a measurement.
{"formula": "Ba4Zr3TiO12", "space_group": "P4/mmm", "property": "orbital make-up of the electronic states", "method": {"name": "r²SCAN, with Löwdin's projections of the states", "program": "our DFT code", "known_error": "In our tests on 61 crystals, our DFT code and VASP agreed within 0.05 eV on a centre and 1 point on a share nine times in ten, but another choice of orbitals often changes a share by 10 to 60% of itself, and typically moves a centre by 0.1 eV, or by 0.3 for an early metal's d and 0.7 for a metal's p."}, "notes": ["Our DFT code projects the states on free atoms' orbitals, made orthogonal by Löwdin's method, and our own script averages over energy, so counts and shares are approximate.", "A shell's centre is the mean energy of the middle 80% of its filled states, over all its element's atoms, and its marks are the means around their 10% and 90% points. Its count includes its share of the bonds, so a formally empty shell has one too.", "What a shell has below the lowest energy that is counted, as in the 2s bands of N, O and F, is left out, so its count can be short.", "Energies are from the valence-band top, and states are counted down to −12 eV, or −17 for Ba 5p. A shell may have gaps between its marks, so its centre is a mean and needn't be a level. Weight in a distant band can pull a mark far out, and the centre too.", "The shares of the highest filled and the lowest empty state are means over any states that are degenerate with them. Those within 0.3 eV can differ, since a flatter band nearby can outweigh that state.", "The rest of the states lies in shells that aren't named, such as most elements' outer s, or in no orbital, as between the atoms. Most metals' empty p shells aren't projected on, so their neighbours' counts and shares take in part of that weight.", "The empty d shell of Ba is projected on for the shares, and not for the counts.", "The d shell of Ba is wide enough to take in part of the neighbours' states, so its weight in the filled states can be too high.", "These states are calculated without spin–orbit coupling, which would split Ba 5p.", "The remaining notes are on the crystal's structure and ground state.", "The gap in r²SCAN is typically 20 to 30% too narrow, by our tests."], "values": {"filled_shells": {"Ba 5p": {"electrons_per_atom": 5.9, "centre_eV": -10.52, "lower_mark_eV": -10.8, "upper_mark_eV": -9.4}, "Zr 4d": {"electrons_per_atom": 1.8, "centre_eV": -2.84, "lower_mark_eV": -4.4, "upper_mark_eV": -1.7}, "Ti 3d": {"electrons_per_atom": 2.0, "centre_eV": -2.66, "lower_mark_eV": -3.7, "upper_mark_eV": -1.5}, "O 2p": {"electrons_per_atom": 5.1, "centre_eV": -1.77, "lower_mark_eV": -3.4, "upper_mark_eV": -0.5}}, "shares_within_0.3_eV_of_the_valence_band_top_percent": {"O 2p": 96, "Ba 5d": 2, "the rest": 2}, "shares_within_0.3_eV_of_the_conduction_band_bottom_percent": {"Ti 3d": 93, "O 2p": 4, "Ba 5d": 3}, "shares_of_the_highest_filled_state_percent": {"O 2p": 98, "Ba 5d": 1, "the rest": 1}, "shares_of_the_lowest_empty_state_percent": {"Ti 3d": 96, "Ba 5d": 3}}, "structure": {"cell": {"a": 4.165, "c": 16.566}, "sites": [["Ba", "2g", 0, 0, 0.1278], ["Ba", "2g", 0, 0, 0.3831], ["Zr", "1c", 0.5, 0.5, 0], ["Zr", "2h", 0.5, 0.5, 0.2546], ["Ti", "1d", 0.5, 0.5, 0.5], ["O", "2e", 0, 0.5, 0.5], ["O", "2f", 0, 0.5, 0], ["O", "2h", 0.5, 0.5, 0.1276], ["O", "2h", 0.5, 0.5, 0.3836], ["O", "4i", 0, 0.5, 0.2544]], "relaxed_in": "r²SCAN", "starting_structure": "a calculated one from the Materials Project"}, "ground_state": {"method": "r²SCAN", "program": "our DFT code", "energy_above_hull_meV_per_atom": 12, "magnetic_order": "none"}, "notes_on_the_results": {"notes": ["The highest energy at which Ba 5p holds most of the states is −10.11 eV, and the next band begins 6.05 eV above that."]}, "run_times": {"this_property": ["Our DFT code, r²SCAN single point with density of states, 2 runs (20 atoms, 108 k-points, 676-point k-mesh for the density of states): 19 to 24 s each on 16 vCPUs (AMD EPYC).", "Of these, the runs added for the analysis of the shells (methods run: r²SCAN) used 6.4 vCPU-minutes.", "Of these, the runs added for the analysis of the band edges (methods run: r²SCAN) used 5.1 vCPU-minutes.", "A calculation may also rest on runs that weren't added for it."]}}